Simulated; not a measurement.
{"formula": "BaLaN4", "space_group": "C2", "property": "orbital make-up of the electronic states", "method": {"name": "r²SCAN, with Löwdin's projections of the states", "program": "our DFT code", "known_error": "In our tests on 61 crystals, our DFT code and VASP agreed within 0.05 eV on a centre and 1 point on a share nine times in ten, but another choice of orbitals often changes a share by 10 to 60% of itself, and typically moves a centre by 0.1 eV, or by 0.3 for an early metal's d and 0.7 for a metal's p."}, "notes": ["Our DFT code projects the states on free atoms' orbitals, made orthogonal by Löwdin's method, and our own script averages over energy, so counts and shares are approximate.", "A shell's centre is the mean energy of the middle 80% of its filled states, over all its element's atoms, and its marks are the means around their 10% and 90% points. Its count includes its share of the bonds, so a formally empty shell has one too.", "What a shell has below the lowest energy that is counted, as in the 2s bands of N, O and F, is left out, so its count can be short.", "Energies are from the Fermi level, and states are counted down to −12 eV, or −17 for Ba 5p. A shell may have gaps between its marks, so its centre is a mean and needn't be a level. Weight in a distant band can pull a mark far out, and the centre too.", "Densities of states are of both spins, and are converged to about 5%, except beside narrow peaks and in dips. Those at the Fermi level are averaged over about 0.1 eV, so beside a steep edge they take in its tail.", "The rest of the states lies in shells that aren't named, such as most elements' outer s, or in no orbital, as between the atoms. Most metals' empty p shells aren't projected on, so their neighbours' counts and shares take in part of that weight.", "The empty d shell of Ba is projected on for the shares, and not for the counts.", "The d shells of Ba and La are wide enough to take in part of the neighbours' states, so their weight in the filled states and at the Fermi level can be too high.", "The f shell of La is empty in the free atom, so its count is mixed in from other states, and its weight in the filled states and at the Fermi level depends much on the projection.", "These states are calculated without spin–orbit coupling, which would split Ba 5p."], "values": {"filled_shells": {"Ba 5p": {"electrons_per_atom": 5.9, "centre_eV": -13.53, "lower_mark_eV": -14.1, "upper_mark_eV": -10.6}, "La 5d": {"electrons_per_atom": 1.8, "centre_eV": -3.52, "lower_mark_eV": -9.2, "upper_mark_eV": -0.5}, "La 4f": {"electrons_per_atom": 0.3, "centre_eV": -2.02, "lower_mark_eV": -7.6, "upper_mark_eV": -0.1}, "N 2p": {"electrons_per_atom": 3.5, "centre_eV": -5.67, "lower_mark_eV": -8.2, "upper_mark_eV": -0.8}}, "states_at_the_fermi_level_per_eV_per_atom": 0.53, "mean_states_per_eV_per_atom_in_ranges_from_the_fermi_level": {"−1.5 to 0 eV": 0.41, "−0.3 to 0 eV": 0.47, "0 to 0.3 eV": 0.58, "0 to 1.5 eV": 0.34}, "shares_at_the_fermi_level_percent": {"N 2p": 73, "La 4f": 8, "La 5d": 8, "Ba 5d": 6, "the rest": 4}, "states_at_the_fermi_level_per_eV_per_atom_of_its_element": {"Ba 5d": 0.2, "La 5d": 0.25, "La 4f": 0.27, "N 2p": 0.59}}, "structure": {"cell": {"a": 6.852, "b": 4.218, "c": 6.98, "beta": 103.99}, "sites": [["Ba", "2a", 0, 0, 0], ["La", "2b", 0, 0.4072, 0.5], ["N", "4c", 0.195, 0.8363, 0.6808], ["N", "4c", 0.2059, 0.5607, 0.2255]], "relaxed_in": "r²SCAN", "starting_structure": "a calculated one from the Open Quantum Materials Database"}, "ground_state": {"method": "r²SCAN", "program": "our DFT code", "energy_above_hull_meV_per_atom": 31, "magnetic_order": "none"}, "notes_on_the_results": {"notes": ["Within 1.5 eV of the Fermi level the density of states, per eV and atom and averaged over about 0.1 eV, is highest (0.60) at +0.55 eV. It stays above half of that from −1.83 to +0.72 eV, which reaches beyond those 1.5 eV. Within 1.5 eV of the Fermi level it is lowest (0.051) at +1.35 eV."]}, "run_times": {"this_property": ["Our DFT code, r²SCAN single point with density of states, 2 runs (6 atoms, 600 k-points, 3,240-point k-mesh for the density of states): 33 to 34 s each on 16 vCPUs (AMD EPYC).", "Of these, the runs added for the analysis of the shells (methods run: r²SCAN) used 9.1 vCPU-minutes.", "Of these, the runs added for the analysis of the Fermi level (methods run: r²SCAN) used 8.8 vCPU-minutes.", "A calculation may also rest on runs that weren't added for it."]}}